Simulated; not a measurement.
{"series": "the step X–H → bare X + H in a nearby bond, in a cell of charge −1 (X is the site's own atom), at the dangling bonds in a stack of SiO₂ on strained Si₀.₅Ge₀.₅(001)", "what_changes": "the site", "about": "These values are gathered from the members' own records, and the series may have further members that aren't given here. A pair of members is compared in the methods that have both. The methods disagree on it if two put it in opposite orders, each by more than any stated margin, and it's otherwise too close to tell if one is within that margin. Signs are counted likewise. A percentage is null where the mean size is within the margin. Agreement between methods doesn't show that they're right.", "quantities": [{"quantity": "the top's height over the separated reactants, with the site neutral, any molecule in the gas and any carrier at the band edge of Si₀.₅Ge₀.₅, in eV", "methods_and_checks": ["Plane-wave PAW DFT, with waves that fade out about a cutoff of 510 eV and end at 561, the one k-point (¼, ¼, ¼) and 0.01 eV of Gaussian smearing. A learned potential proposed each route, and r²SCAN and HSE06 each relaxed its ends and its elastic band, unless a member's note says otherwise. The other hybrids are single points on HSE06's path, and the other functionals on r²SCAN's. Each member has its own lowest route, so the partner atoms can differ, as well as what the series changes. A route has a start and an end. Each is this route's own local minimum, with the reactants or the products side by side, and their lowest form can lie well under it. Against 10 measured activation energies of H₂'s reaction with dangling bonds and of the H's loss, with zero-point terms, HSE06 was 0.35 eV off on average (16% of their size). That missed our marks, but beat predicting no change between like cases. The others' mean misses were: HISS 0.36 eV (17%), r²SCAN 0.39 eV (18%). At the Si and Ge of a channel, its barriers counted from H₂ in the gas were on average 0.33 eV too low (21%), and its energies to free an H atom 0.48 eV too high (18%). Some of the measured barriers count from H₂ dissolved in the oxide, which could move that first error by 0.1 eV (6%) either way. Those are all in Si, SiGe, SiC or SiO₂, and no other material's, passivant's or step's energy was checked. For SiO₂ on strained Si₀.₅Ge₀.₅(001), the HSE06 barrier for electrons from Si₀.₅Ge₀.₅ into amorphous SiO₂, as a mean over its interfaces, is 0.70 eV (23%) under one laboratory's measurement. On SiO₂ on strained Si₀.₅Ge₀.₅(001): The disorder of so small a cell leaves a built-in field of about 0.5 V/nm in the film, in HSE06, which shifts its levels with depth."], "members": [{"member": "a dangling bond on Si, backed by one Ge, one O and one Si, at H111, 0.7 Å into the Si₀.₅Ge₀.₅ from interface 2, strained Si₀.₅Ge₀.₅(001) under SiO₂", "note": "In HSE06 the path passes a well of at least 0.27 eV, so it is more than one step, and only one of its tops was climbed. In r²SCAN the path passes a well of at least 1.66 eV, which may come from a detour of the band, and only one of its tops was climbed. In r²SCAN another route's end, with the products placed otherwise, lies 0.06 eV under this one's, so the barrier from there is that much higher.", "HSE06": 3.01, "HISS": 3.26, "r²SCAN": 3.0}, {"member": "a dangling bond on Si, backed by two Si and one Ge (a model of the Pb1 centre), at H109, 1.0 Å into the Si₀.₅Ge₀.₅ from interface 1, strained Si₀.₅Ge₀.₅(001) under SiO₂", "note": "In HSE06 and r²SCAN H209 ends on Si85 alone, and not midway in a bond.", "HSE06": 2.38, "HISS": 2.59, "r²SCAN": 2.37}], "agreement": {"margin": 0.05, "all methods": {"on_each_member's_sign": {"agree": 2, "disagree": 0}, "on_each_pair's_order": {"agree": 1, "disagree": 0}}, "HISS against HSE06": {"on_each_member's_sign": {"agree": 2, "disagree": 0}, "on_each_pair's_order": {"agree": 1, "disagree": 0}, "mean_difference": 0.23, "mean_absolute_difference_as_percent_of_the_mean_size": 8.5, "mean_absolute_difference_in_changes_between_members_as_percent_of_their_mean_size": 6.3}, "r²SCAN against HSE06": {"on_each_member's_sign": {"agree": 2, "disagree": 0}, "on_each_pair's_order": {"agree": 1, "disagree": 0}, "mean_difference": -0.01, "mean_absolute_difference_as_percent_of_the_mean_size": 0.4, "mean_absolute_difference_in_changes_between_members_as_percent_of_their_mean_size": 0.0}}}]}